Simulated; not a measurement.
{"formula": "YScN2", "space_group": "P4/mmm", "property": "infrared spectrum", "method": {"name": "r²SCAN, from the harmonic vibrations at Γ and the Born charges", "program": "dft", "known_error": "In our tests of r²SCAN on 200 measured infrared and Raman lines of 41 crystals, half of the frequencies were within 1.6% and nine in ten within 7%, soft ones worst, but no intensity was compared with a measurement."}, "notes": ["Only a few kinds of bond are examined in naming a mode's motion, so it may also stretch others.", "The lines are at their harmonic, transverse frequencies, and a negative one is imaginary. Stability away from Γ wasn't calculated. Intensities are areas, averaged over directions and for a mole of the formula as it's written. A relative one has the largest as 100. Brackets give the direction of the field that is absorbed. Only the main shares of the kinetic energy are given."], "caution": "Some of these results are doubtful; see the notes after them.", "values": {"infrared_active_lines": 6, "strongest_line_cm-1": null, "as_calculated_for_the_unstable_structure": {"strongest_line_cm-1": null, "its_intensity_km_per_mol": null, "total_intensity_km_per_mol": 9547, "highest_polar_longitudinal_frequency_cm-1": 621, "lines": [{"frequency_cm-1": -142, "symmetry": "A2u (∥ c)", "relative_intensity": 64, "raman_active": false, "kinetic_energy": "N 70%, Sc 30%", "motion": "stretches Sc–N"}, {"frequency_cm-1": -100, "symmetry": "Eu (⊥ c)", "relative_intensity": 100, "raman_active": false, "kinetic_energy": "N 73%, Sc 27%", "motion": "stretches Sc–N"}, {"frequency_cm-1": 219, "symmetry": "Eu (⊥ c)", "relative_intensity": 12, "raman_active": false, "kinetic_energy": "Y 43%, Sc 41%, N 16%"}, {"frequency_cm-1": 313, "symmetry": "A2u (∥ c)", "relative_intensity": 10, "raman_active": false, "kinetic_energy": "Y 45%, Sc 36%, N 19%"}, {"frequency_cm-1": 393, "symmetry": "Eu (⊥ c)", "relative_intensity": 45, "raman_active": false, "kinetic_energy": "N 94%", "motion": "stretches Y–N"}, {"frequency_cm-1": 535, "symmetry": "A2u (∥ c)", "relative_intensity": 9, "raman_active": false, "kinetic_energy": "N 94%", "motion": "stretches Y–N"}]}}, "structure": {"cell": {"a": 3.34, "c": 4.71}, "sites": [["Y", "1a", 0, 0, 0], ["Sc", "1d", 0.5, 0.5, 0.5], ["N", "1b", 0, 0, 0.5], ["N", "1c", 0.5, 0.5, 0]], "relaxed_in": "r²SCAN", "starting_structure": "a calculated one from the Open Quantum Materials Database"}, "ground_state": {"method": "r²SCAN", "program": "dft", "energy_above_hull_meV_per_atom": 97, "magnetic_order": "none"}, "notes_on_the_results": {"notes": ["By symmetry, the optical modes are 3A2u + 3Eu, seen in infrared spectra alone.", "The mode at 100i cm⁻¹ would give the strongest line if its frequency were real. No line or strength counts as a value, since the structure is unstable.", "The Born charges, as means over directions and each element's atoms, are 4.34 for Y, 4.25 for Sc and −4.30 for N.", "An imaginary frequency means that in r²SCAN the crystal would distort along that vibration. Moving the atoms along the vibration at 142i cm⁻¹ would lower the space group to P4mm.", "The remaining notes are on the crystal's structure and ground state.", "Another structure of this formula, one from the Materials Project in space group R-3m, lies 39 meV per atom below the crystal.", "In r²SCAN, a gap as narrow as this crystal's is often half the real one, or less."]}, "run_times": {"this_property": ["r²SCAN DFPT Γ-point phonons, permittivity and Born charges with their ground state (4 atoms, 720 k-points, further k-points of its own for the field's response): 18 s on 16 vCPUs (AMD EPYC)."]}}